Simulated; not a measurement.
{"formula": "ScTi2Ta", "space_group": "P4/mmm", "property": "magnetic ground state among collinear orders", "method": {"name": "r²SCAN", "program": "dft", "known_error": "On metals with no moment on V to Ni or in an f shell in our tests, it told rightly whether a magnet has a net moment or is an antiferromagnet in 4 of 7, gave moments to 7 of 18 that have no magnetic order, and made weak magnets' moments several times too large. Its competing phases and elements may have used any of our builds. Put on one zero, their energies agreed within 0.13 meV per atom in nine of ten, but about one magnetic run in fifty ended in another state."}, "notes": ["The moments are spins alone, and a site's is that within a sphere whose radius is about 0.4 of its atom's shortest bond.", "The values with spin–orbit coupling rest on a further run, with no atom moved and the spins started along c. All the others leave it out.", "The polarisation is averaged over about 0.1 eV.", "r²SCAN can give a metal moments that are too large, or that the real one lacks, and can choose the wrong order."], "caution": "Some of these results are doubtful; see the notes after them.", "structure": {"cell": {"a": 3.404, "c": 6.723}, "sites": [["Sc", "1a", 0, 0, 0], ["Ti", "2h", 0.5, 0.5, 0.287], ["Ta", "1b", 0, 0, 0.5]], "relaxed_in": "r²SCAN", "starting_structure": "a calculated one from the Alexandria database"}, "values": {"magnetic_order": "ferrimagnetic", "kind_of_order_is_decided_in_this_method": true, "net_moment_μB_per_formula_unit": 1.05, "magnetisation_T": 0.16, "site_moments_μB": {"Sc": 0.32, "Ti": [1.08, -0.64], "Ta": -0.12}, "spin_polarisation_at_fermi_level_percent": 7, "with_spin_orbit": {"sizes_of_spin_moments_μB": {"Sc": 0.32, "Ti": {"from": 0.63, "to": 1.08}}, "net_spin_moment_μB_per_formula_unit": 1.04}, "without_it_on_the_same_k_points": {"sizes_of_spin_moments_μB": {"Sc": 0.32, "Ti": {"from": 0.65, "to": 1.08}}, "net_spin_moment_μB_per_formula_unit": 1.02}, "list_of_orders": [{"order": "the ground state's order (spins opposed in all of the Ti–Ti pairs at 2.86 Å and half of the Sc–Ti pairs at 3.08 Å)", "energy_meV_per_magnetic_atom": -38}, {"order": "spins opposed in all of the Ti–Ti pairs at 2.86 Å and all at 3.86 Å (no moment on Sc)", "energy_meV_per_magnetic_atom": -29}, {"order": "spins opposed in all of the Ti–Ti pairs at 2.86 Å and none at 3.86 Å (no moment on Sc)", "energy_meV_per_magnetic_atom": -27}, {"order": "parallel spins (0.3 μB on Ti)", "energy_meV_per_magnetic_atom": 0}]}, "ground_state": {"method": "r²SCAN", "program": "dft", "energy_above_hull_meV_per_atom": 102}, "notes_on_the_results": {"notes": ["By their coarse meshes of k-points, the list's energies can be several meV off.", "Spins are opposed in all of the Ti–Ti pairs at 2.86 Å and in all at 3.40 Å.", "This is the lowest state found from 23 collinear starts. The list's distances and energies, per Ti, are from rougher runs with fewer k-points, on one structure close to the final one. With the two compared states relaxed and with the full k-points, this state lies 33 meV per Ti below parallel spins. The list leaves out further states, from +3.5 up.", "In its magnetic order, a distortion shifts atoms by up to 0.03 Å, which is averaged out in the structure that is given."]}}